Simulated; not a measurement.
{"formula": "MnRuAs", "space_group": "P-62m", "property": "phonon-limited electrical resistivity", "method": {"name": "An attempt at harmonic phonons and their coupling to each spin's electrons by linear response in PBEsol, without spin–orbit coupling", "program": "dft", "known_error": "It leaves out magnons and disorder of the spins, and in our tests it gave 0.24 to 0.79 times the measured resistivities of seven magnets that are ordered at 300 K, and Fe's current a polarisation of 21%, against 77% measured in a film (arXiv:2412.20531)."}, "notes": ["It's in PBEsol since we don't run r²SCAN's linear response on magnets.", "The remaining notes are on the crystal's structure and ground state.", "r²SCAN can give a metal moments that are too large, or that the real one lacks, and can choose the wrong order.", "r²SCAN's large moments on Mn made several metals' volumes over 5% too large in our tests."], "caution": "The crystal's structure or ground state is in some doubt; see the notes after the results.", "values": {"resistivity_300K_microohm_cm": null}, "structure": {"cell": {"a": 6.518, "c": 3.611}, "sites": [["Mn", "3f", 0.4032, 0, 0], ["Ru", "3g", 0.743, 0, 0.5], ["As", "1a", 0, 0, 0], ["As", "2d", "1/3", "2/3", 0.5]], "relaxed_in": "r²SCAN", "starting_structure": "a measured one from the Crystallography Open Database"}, "measured": ["The measured Curie temperature of its Mn atoms is 496 K (quoted by Anusree C V et al., arXiv:2501.07412, 2025)."], "ground_state": {"method": "r²SCAN", "program": "dft", "energy_above_hull_meV_per_atom": 0, "magnetic_order": "ferromagnetic"}, "notes_on_the_results": {"notes": ["No value is given. In PBEsol it has an imaginary harmonic phonon, of 10.5i meV at q = (0, 0, 0.5) in the reciprocal axes of the cell that is given. In this magnetic order the crystal may distort, or be held by its atoms' own motion, or the functional may be wrong. Over the two modes of that frequency, Ru has 64% of the atoms' mean square displacement and As 32%. That displacement is 64% along c and 36% in the plane of a and b. Of the mean square motion between Ru and its nearest neighbours (As), 1% is along the bonds and the rest across them. The run stops at the first phonon past about 2.5i meV, so any that it hadn't reached may be more strongly imaginary. For the linear response, the crystal was first relaxed again in PBEsol, where its volume is 3.7% smaller. The moments within its atoms' spheres are 8% below the ground state's, and its net moment is 3.92 μB per formula unit, against the ground state's 4.10.", "The remaining notes are on the crystal's structure and ground state.", "Learned potentials relaxed some other structures of this formula and put them higher, and DFT didn't calculate them, so one may still be lower."]}, "run_times": {"this_property": ["PBEsol single point, 2 runs (9 atoms, spin-polarised): 7 s (112 k-points) and 92 s (896 k-points) on 4 vCPUs.", "PBEsol relaxation (9 atoms, 360 k-points, spin-polarised, 6 steps): 40 s on 4 vCPUs (AMD EPYC).", "PBEsol DFPT electron–phonon coupling with its ground state and Boltzmann resistivity, stopped early after an imaginary phonon (9 atoms, 432 k-points, 16-point q-mesh, spin-polarised): 22 min on 60 vCPUs (Intel Xeon).", "Together these used 22 vCPU-hours."]}}